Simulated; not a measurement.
{"material": "amorphous SiO₂/largely crystalline HfO₂ with an oxide layer of 75% Sn and 25% Ge", "family": "dipole layers between amorphous silica and largely crystalline hafnia", "design": {"dopant": "Sn", "codopant": "Ge", "share": 25}, "added_cations_1e14_per_cm2": {"Ge": 1.81, "Sn": 5.44}, "method": "Learned potentials made this structure. NEP89 quenched the two films, and PET-MAD relaxed them, and then, with every mass set to 25 u, melted the middle of the stack at 5000 K, held it at 3200 K for 4.5 ps, cooled it to 1400 K in 9 ps and then to 100 K, and relaxed it. r²SCAN at 500 eV (PAW, Γ point, dipole correction) then relaxed it for up to 12 steps, towards 0.12 eV/Å. Atoms tagged 0 stayed where the potentials put them, and those tagged 2 moved as one body. The undoped stacks' and crystalline oxides' values were calculated beforehand in the DFT code, with the same PAW files. A threshold shift is the vacuum step of a blank, which is the same stack with a layer of HfO₂, less this stack's.", "check_against_measurements": "This method missed its check: for six elements, differences between mean shifts were 0.32 V off, where 0.25 was allowed and predicting no change gives 0.44. That supports a large change's direction, and not its size. The other quantities are unchecked. No measured shift was compared for Ge. No measured shift was compared for Sn.", "limits": "There is no silicon channel, gate metal or fixed charge, and the layer was put at the interface by hand. The potentials have no explicit long-range electrostatics. PET-MAD's energies favour large dipoles more than r²SCAN's do, so it probably exaggerates differences between layers. The slab's free faces can set its gap. The melt's height is fixed by an assumed volume for each oxide, which the added thickness mostly repeats.", "note": "This is one small glass. Its step scatters from glass to glass by 0.6 to 1.2 V, depending on the layer, so only the mean of many is a prediction. A state's shares are as the DFT code divides it among the atoms, and another division would give other shares.", "zero_of_the_shifts": "The blank only adds HfO₂ to HfO₂, which should shift nothing, yet its vacuum step lies 0.26 ± 0.05 V from that of the stack with no layer, for an unknown cause. So the zero of these shifts is unsure by about that much, and those from the blank were mostly more negative than the measured ones.", "threshold_shift_of_all_cells_V": {"mean": 0.03, "standard_error": 0.074, "cells": 123, "mean_from_the_stack_with_no_layer": 0.295}, "r2SCAN": {"vacuum_step_hafnia_less_silica_eV": 0.362, "slab_gap_eV": 1.336, "highest_filled_state_shares": {"O": 0.95, "Si": 0.0, "Hf": 0.05, "Sn": 0.0, "Ge": 0.0}, "lowest_empty_state_shares": {"O": 0.55, "Si": 0.06, "Hf": 0.0, "Sn": 0.38, "Ge": 0.01}, "threshold_shift_V": -1.97, "largest_force_left_eV_per_angstrom": 0.106, "dopants": {"Ge": {"effective_coordination_number": 3.97, "oxygen_bond_angstrom": 1.761, "share_of_its_oxygens_on_Si": 0.14, "share_of_its_oxygens_on_Hf": 0.43}, "Sn": {"effective_coordination_number": 4.36, "oxygen_bond_angstrom": 1.979, "share_of_its_oxygens_on_Si": 0.44, "share_of_its_oxygens_on_Hf": 0.44}}, "Si_O_Si_bridges": 40, "oxygens_on_one_Si": 16, "O_O_bonds": 0}, "structure_from_the_learned_potentials": {"cell_angstrom": [10.5, 10.5, 29.0], "elements": "O O O Si O Si O Si O O O Si Si O Si O Si O O Si O O O Si Si O O O Si Si O Si O Si O Si O Si O Si O O Si O Si O O O O Si O O O O O O O O O O Si O Si O Si O O O O O Si O Hf Hf O Hf O O O O O O Hf O Hf Hf O Hf O Hf O O O O O Hf Hf Hf O O Hf O Hf O O O O Hf Hf O O O Hf O O O Hf O O Hf O O O Hf O O O O O O Hf O Hf O O O Hf O O Hf O O Hf O O O O Sn O Ge O O O O Sn Sn Sn O O Sn O O O O O Ge O Sn", "tags": "111010011010001111101001000000111001010101100100101101010011110010001110222112122122121111221112111212121121212122121122212221212111212212121221111111111111111111111111", "positions_angstrom": [[2.434, 6.233, 9.869], [1.234, 3.961, 13.457], [9.997, 10.365, 11.66], [3.048, 6.274, 8.35], [5.375, 5.447, 9.574], [3.704, 4.766, 5.885], [3.866, 1.414, 7.395], [5.708, 0.66, 11.012], [0.031, 9.255, 14.453], [5.513, 8.206, 5.27], [6.014, 2.94, 13.74], [8.765, 9.824, 6.203], [5.03, 0.634, 8.212], [2.208, 0.648, 5.446], [3.525, 9.506, 12.572], [5.98, 2.244, 11.029], [5.603, 6.964, 8.932], [8.749, 7.953, 12.389], [10.01, 2.786, 11.337], [8.962, 6.721, 6.394], [3.772, 3.68, 12.667], [8.94, 5.704, 7.674], [10.147, 10.12, 5.358], [2.357, 7.072, 11.264], [7.987, 1.631, 8.189], [7.657, 6.452, 5.423], [0.04, 3.918, 8.831], [5.44, 9.821, 7.32], [5.764, 9.775, 5.714], [8.961, 4.293, 8.47], [2.44, 5.841, 12.296], [4.403, 2.894, 13.961], [0.716, 1.499, 9.242], [3.611, 1.467, 5.795], [2.461, 5.691, 5.282], [6.902, 4.315, 13.802], [8.666, 0.412, 7.392], [0.292, 0.186, 15.254], [1.766, 6.825, 7.529], [0.632, 10.39, 8.892], [6.324, 6.992, 7.467], [8.09, 4.385, 9.813], [2.306, 4.236, 12.242], [6.371, 1.542, 8.262], [6.106, 6.777, 5.862], [10.327, 1.298, 14.156], [8.414, 3.063, 7.54], [5.112, 5.533, 5.459], [1.606, 9.743, 9.981], [1.471, 6.856, 5.92], [4.788, 0.244, 9.739], [9.64, 9.748, 9.318], [4.819, 0.511, 5.118], [0.988, 7.936, 11.606], [8.879, 8.308, 6.799], [6.428, 7.807, 10.074], [3.632, 4.993, 7.505], [3.628, 3.132, 5.472], [3.562, 8.174, 11.563], [8.476, 1.473, 9.742], [0.96, 9.567, 11.466], [6.655, 5.108, 12.354], [1.202, 9.896, 5.865], [1.726, 8.403, 5.385], [8.866, 0.079, 10.486], [1.096, 9.805, 7.469], [4.09, 7.516, 8.548], [7.354, 10.024, 5.386], [7.261, 10.261, 11.085], [1.877, 3.54, 10.815], [0.534, 2.932, 10.066], [10.402, 6.494, 5.652], [4.137, 9.197, 23.448], [9.394, 9.192, 23.46], [5.283, 0.444, 23.882], [2.992, 9.231, 19.74], [6.859, 7.408, 20.165], [0.357, 2.192, 22.063], [9.463, 7.478, 20.163], [5.609, 5.696, 22.063], [5.28, 3.947, 23.877], [4.2, 7.409, 19.924], [4.133, 5.694, 23.447], [8.139, 2.192, 21.877], [3.346, 1.558, 16.193], [1.474, 0.444, 22.345], [7.416, 3.969, 20.13], [0.453, 7.309, 18.749], [0.615, 4.005, 16.231], [8.185, 5.8, 19.77], [0.36, 9.194, 22.065], [8.135, 5.696, 21.876], [1.73, 0.526, 20.165], [9.882, 2.503, 18.742], [1.696, 3.874, 20.123], [1.469, 7.443, 22.341], [4.6, 5.546, 16.053], [3.201, 2.206, 19.715], [2.889, 6.147, 15.331], [2.843, 0.449, 23.82], [0.426, 0.566, 18.391], [0.036, 7.438, 23.875], [3.269, 5.565, 19.74], [5.279, 7.444, 23.878], [4.302, 1.922, 17.927], [6.969, 0.362, 20.283], [8.098, 0.444, 23.838], [5.551, 7.586, 18.434], [4.134, 2.194, 23.45], [4.271, 0.435, 19.976], [2.882, 5.691, 21.858], [9.325, 8.588, 17.978], [1.471, 3.942, 22.343], [2.888, 9.205, 21.86], [1.392, 9.17, 18.403], [5.614, 9.197, 22.068], [8.133, 2.055, 19.655], [7.533, 6.49, 17.803], [2.84, 3.945, 23.816], [9.391, 2.19, 23.46], [0.354, 5.691, 22.06], [1.843, 0.355, 15.741], [8.094, 7.445, 23.833], [6.725, 3.945, 22.359], [0.036, 3.941, 23.877], [5.058, 0.273, 16.203], [2.887, 2.192, 21.859], [4.242, 3.874, 19.972], [2.84, 7.446, 23.81], [10.411, 6.81, 16.664], [8.228, 9.152, 19.736], [8.468, 3.911, 13.926], [9.389, 5.69, 23.459], [10.414, 6.426, 13.895], [8.093, 3.943, 23.833], [8.143, 9.202, 21.877], [0.701, 3.935, 18.26], [0.041, 0.441, 23.88], [1.748, 7.426, 20.277], [6.729, 0.445, 22.362], [7.062, 1.738, 18.094], [5.614, 2.194, 22.069], [6.724, 7.445, 22.36], [9.994, 0.372, 16.632], [4.28, 9.19, 18.155], [9.446, 0.24, 19.684], [6.286, 5.222, 14.964], [6.377, 4.166, 10.673], [3.57, 8.985, 14.074], [9.506, 7.907, 14.002], [4.86, 10.42, 12.169], [4.683, 5.702, 18.012], [6.371, 8.766, 13.684], [9.871, 5.342, 18.861], [6.885, 8.256, 11.929], [5.615, 0.408, 18.376], [1.01, 5.682, 15.349], [8.224, 7.8, 15.236], [1.862, 2.116, 17.953], [5.142, 9.105, 15.195], [5.314, 7.503, 16.267], [6.821, 9.239, 18.216], [1.882, 5.742, 18.231], [3.765, 1.462, 14.173], [4.022, 3.546, 15.455], [8.709, 7.402, 16.85], [2.09, 10.258, 12.398], [10.041, 2.964, 13.302]]}, "structure_after_r2SCAN": {"cell_angstrom": [10.5, 10.5, 29.0], "elements": "O O O Si O Si O Si O O O Si Si O Si O Si O O Si O O O Si Si O O O Si Si O Si O Si O Si O Si O Si O O Si O Si O O O O Si O O O O O O O O O O Si O Si O Si O O O O O Si O Hf Hf O Hf O O O O O O Hf O Hf Hf O Hf O Hf O O O O O Hf Hf Hf O O Hf O Hf O O O O Hf Hf O O O Hf O O O Hf O O Hf O O O Hf O O O O O O Hf O Hf O O O Hf O O Hf O O Hf O O O O Sn O Ge O O O O Sn Sn Sn O O Sn O O O O O Ge O Sn", "tags": "111010011010001111101001000000111001010101100100101101010011110010001110222112122122121111221112111212121121212122121122212221212111212212121221111111111111111111111111", "positions_angstrom": [[2.436, 6.13, 9.838], [1.374, 3.715, 13.393], [9.996, 10.209, 11.625], [3.048, 6.274, 8.35], [5.393, 5.41, 9.57], [3.704, 4.766, 5.885], [3.866, 1.414, 7.395], [5.728, 0.541, 10.981], [0.06, 8.869, 14.171], [5.513, 8.206, 5.27], [6.031, 2.524, 13.654], [8.765, 9.824, 6.203], [5.03, 0.634, 8.212], [2.208, 0.648, 5.446], [3.573, 9.326, 12.535], [5.983, 2.123, 10.971], [5.598, 6.933, 8.936], [8.761, 7.628, 12.233], [10.106, 2.669, 11.379], [8.962, 6.721, 6.394], [3.847, 3.412, 12.585], [8.94, 5.704, 7.674], [10.147, 10.12, 5.358], [2.394, 6.921, 11.257], [7.987, 1.631, 8.189], [7.657, 6.452, 5.423], [0.04, 3.918, 8.831], [5.44, 9.821, 7.32], [5.764, 9.775, 5.714], [8.961, 4.293, 8.47], [2.568, 5.653, 12.239], [4.417, 2.506, 13.843], [0.716, 1.463, 9.201], [3.611, 1.467, 5.795], [2.461, 5.691, 5.282], [6.929, 3.893, 13.767], [8.666, 0.412, 7.392], [0.333, -0.259, 15.068], [1.766, 6.825, 7.529], [0.631, 10.352, 8.903], [6.324, 6.992, 7.467], [8.069, 4.355, 9.798], [2.411, 4.05, 12.17], [6.371, 1.542, 8.262], [6.106, 6.777, 5.862], [10.402, 0.934, 14.034], [8.414, 3.063, 7.54], [5.112, 5.533, 5.459], [1.579, 9.659, 9.983], [1.471, 6.856, 5.92], [4.774, 0.185, 9.711], [9.631, 9.722, 9.267], [4.819, 0.511, 5.118], [1.016, 7.768, 11.574], [8.879, 8.308, 6.799], [6.428, 7.785, 10.046], [3.632, 4.993, 7.505], [3.628, 3.132, 5.472], [3.59, 8.024, 11.478], [8.487, 1.448, 9.739], [0.967, 9.407, 11.475], [6.663, 4.796, 12.39], [1.202, 9.896, 5.865], [1.726, 8.403, 5.385], [8.889, 0.036, 10.46], [1.096, 9.805, 7.469], [4.09, 7.516, 8.548], [7.354, 10.024, 5.386], [7.298, 10.182, 11.038], [1.95, 3.434, 10.722], [0.544, 2.882, 10.055], [10.402, 6.494, 5.652], [4.077, 8.582, 23.25], [9.334, 8.577, 23.262], [5.224, -0.171, 23.684], [2.95, 8.648, 19.546], [6.814, 6.814, 19.963], [0.298, 1.577, 21.865], [9.411, 6.87, 19.961], [5.55, 5.081, 21.865], [5.22, 3.332, 23.679], [4.145, 6.856, 19.745], [4.073, 5.079, 23.249], [8.08, 1.577, 21.679], [3.344, 1.089, 16.056], [1.415, -0.171, 22.147], [7.388, 3.364, 19.922], [0.392, 6.717, 18.561], [0.46, 3.489, 15.895], [8.142, 5.195, 19.573], [0.301, 8.579, 21.867], [8.075, 5.081, 21.678], [1.673, -0.045, 19.946], [9.858, 1.906, 18.534], [1.619, 3.291, 19.874], [1.41, 6.828, 22.143], [4.587, 5.058, 15.929], [3.137, 1.647, 19.543], [2.9, 5.707, 15.17], [2.784, -0.166, 23.622], [0.384, -0.025, 18.227], [-0.023, 6.824, 23.677], [3.191, 4.998, 19.551], [5.22, 6.83, 23.68], [4.28, 1.397, 17.803], [6.918, -0.231, 20.075], [8.038, -0.17, 23.64], [5.516, 7.038, 18.287], [4.074, 1.579, 23.252], [4.207, -0.145, 19.812], [2.823, 5.076, 21.66], [9.287, 8.045, 17.798], [1.411, 3.327, 22.144], [2.829, 8.59, 21.662], [1.354, 8.574, 18.222], [5.555, 8.582, 21.87], [8.12, 1.473, 19.476], [7.502, 5.942, 17.604], [2.78, 3.33, 23.618], [9.332, 1.575, 23.262], [0.295, 5.076, 21.862], [1.885, -0.137, 15.538], [8.035, 6.83, 23.635], [6.665, 3.33, 22.161], [-0.023, 3.326, 23.679], [5.062, -0.159, 16.071], [2.827, 1.577, 21.661], [4.169, 3.318, 19.806], [2.781, 6.831, 23.612], [10.367, 6.284, 16.479], [8.185, 8.566, 19.554], [8.491, 3.516, 13.863], [9.329, 5.075, 23.261], [10.476, 6.02, 13.715], [8.034, 3.328, 23.635], [8.084, 8.587, 21.679], [0.641, 3.346, 18.007], [-0.019, -0.174, 23.682], [1.702, 6.781, 20.06], [6.669, -0.17, 22.164], [7.059, 1.158, 17.913], [5.554, 1.579, 21.871], [6.664, 6.83, 22.162], [10.004, -0.185, 16.429], [4.246, 8.638, 17.957], [9.404, -0.35, 19.506], [6.321, 4.737, 14.966], [6.359, 4.055, 10.642], [3.646, 8.635, 13.967], [9.548, 7.482, 13.826], [4.935, 10.189, 12.094], [4.647, 5.163, 17.869], [6.474, 8.638, 13.654], [9.817, 4.737, 18.64], [6.94, 8.176, 11.885], [5.591, -0.13, 18.255], [1.034, 5.235, 15.207], [8.252, 7.329, 15.037], [1.831, 1.573, 17.704], [5.176, 8.656, 15.145], [5.321, 6.994, 16.098], [6.78, 8.682, 18.019], [1.832, 5.135, 17.961], [3.753, 1.079, 13.99], [4.002, 3.095, 15.349], [8.66, 6.875, 16.659], [2.128, 10.064, 12.39], [10.177, 2.704, 13.399]]}, "run_times": ["melt and quench of 2 cells with the learned potential PET-MAD, 64 runs (168 atoms): 3,478 to 8,667 s each on 4 vCPUs (AMD EPYC).", "r²SCAN relaxation, 128 runs (168 atoms): 98 to 833 s each on 16 vCPUs (AMD EPYC, Intel Xeon).", "HSE06 single point, 4 runs (168 atoms): 520 to 907 s each on 16 vCPUs (AMD EPYC, Intel Xeon)."]}